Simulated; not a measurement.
{"formula": "BaCa2Si3O9", "space_group": "P-1", "property": "self-trapping of a carrier as a small polaron", "of": {"carrier": "electron"}, "method": {"name": "r²SCAN supercell at one k-point, searched from several distortions in PBEsol, with the carrier's self-interaction avoided by taking its energy from an orbital of the distorted, neutral cell and its forces from a run with a twentieth of it, and corrected for the cell's size", "program": "VASP 6.6.1, with our DFT code for the permittivities, and pydefect 0.10.1 for the correction", "known_error": "In 34 cases in oxides and halides, of which only three were free holes, it agreed with measurement on whether a carrier traps itself."}, "notes": ["The remaining notes are on the crystal's structure and ground state.", "The gap in r²SCAN is typically 20 to 30% too narrow, by our tests."], "caution": "Some of these results are doubtful; see the notes after them.", "structure": {"cell": {"a": 6.693, "b": 6.759, "c": 9.622, "alpha": 88.28, "beta": 69.79, "gamma": 77.73}, "sites": [["Ba", "2i", 0.1691, 0.4515, 0.1514], ["Ca", "2i", 0.2261, 0.9379, 0.8277], ["Ca", "2i", 0.2749, 0.2208, 0.4891], ["Si", "2i", 0.2306, 0.7351, 0.4809], ["Si", "2i", 0.2917, 0.9413, 0.1951], ["Si", "2i", 0.3766, 0.4036, 0.7764], ["O", "2i", 0.0385, 0.6407, 0.5866], ["O", "2i", 0.138, 0.8618, 0.3548], ["O", "2i", 0.1534, 0.0087, 0.0892], ["O", "2i", 0.2275, 0.601, 0.8755], ["O", "2i", 0.2337, 0.2669, 0.7366], ["O", "2i", 0.337, 0.8729, 0.5557], ["O", "2i", 0.4001, 0.1134, 0.2328], ["O", "2i", 0.4252, 0.5454, 0.3722], ["O", "2i", 0.4826, 0.7298, 0.1242]], "relaxed_in": "r²SCAN", "starting_structure": "a measured one from the Crystallography Open Database"}, "values": {"trapping_energy_eV": null}, "ground_state": {"method": "r²SCAN", "program": "our DFT code", "energy_above_hull_meV_per_atom": 0, "magnetic_order": "none"}, "notes_on_the_results": {"notes": ["The supercell has 90 atoms, and its images lie 10.5 Å apart. In that cell, at one mean-value k-point, away from Γ, VASP relaxed four starting distortions with PBEsol, and then with r²SCAN the lowest that stayed localised. In r²SCAN, at that k-point, the undistorted cell's lowest empty orbital is 54% on O, 22% on Ba, 13% on Ca and 11% on Si, counting only what lies within spheres about the atoms, which would miss much of it if it is s-like. The electron's level is the energy of the lowest empty orbital of the distorted, neutral cell.", "The numbers below aren't settled, and the electron may not be trapped at all, since it is spread over many atoms, and bound only by the correction for the cell's size.", "The electron may trap itself, but gains only 0.13 eV over a free one at the conduction-band bottom, which is within this method's error. Its level lies 2.41 eV below that edge, and the distortion costs 2.28 eV of that.", "23% of its orbital is on one Ba, with 42% in all on three O and 16% on one Si nearby. The Ba's 10 bonds to O, of 2.57 to 3.36 Å, lengthen by between 0.02 and 0.10 Å.", "These energies already include pydefect's correction for the cell's small size, mostly for the ions' polarisation beyond it. It lowers the electron's energy by 0.45 eV and deepens its level by 0.90 eV, but those parts depend on the supercell, and only the totals belong to the crystal. The correction uses a high-frequency permittivity of 2.8 to 2.9 by axis, and a static permittivity of 8.8 to 12.1 by axis.", "Starting from a distortion around Ca didn't leave the electron there in PBEsol.", "Hopping barrier: not settled, since the carrier's equivalent sites lie too far apart for this cell."]}, "run_times": {"this_property": ["Our DFT code, r²SCAN single point (30 atoms, 24 k-points): 13 s on 4 vCPUs (AMD EPYC).", "Our DFT code, r²SCAN DFPT Γ-point phonons, permittivity and Born charges with their ground state (30 atoms, 24 k-points, further k-points of its own for the field's response): 80 s on 16 vCPUs (AMD EPYC).", "pydefect, finite-size charge corrections, 3 runs: 3 to 5 s each on 4 vCPUs (AMD EPYC), summing to 13 s."]}}